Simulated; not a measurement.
{"material": "amorphous Ge₁₄Ga₈Te₇₈", "nominal_atomic_percent": {"Ga": 8.0, "Ge": 14.0, "Te": 78.0}, "how_its_cells_were_made": "A learned potential (a NEP) cooled 6 melts of about 100 atoms (starting temperature 1200 K) at 0.7 K/ps, under 0.3 GPa, and another, PET-MAD, annealed them. VASP, in r²SCAN+rVV10 without spin, then relaxed each glass's atoms and volume at 0 K. The melts were cooled under a load, which was chosen to bring six trial glasses near their measured densities. So fast a quench leaves more disorder than a real glass has, and the composition may really crystallise or unmix.", "cell": "Number 4 of 6. One cell's values scatter about the glass's.", "atoms_in_the_cell": {"Ga": 8, "Ge": 14, "Te": 78}, "structure": {"method": "A learned potential's quench, last relaxed in r²SCAN+rVV10 by our DFT code.", "cubic_cell_side_angstrom": 15.088, "positions_angstrom": {"Ga": [[7.93, 8.38, 8.49], [6.54, 3.06, 0.47], [7.95, 14.73, 14.71], [6.62, 8.53, 4.8], [8.83, 13.36, 2.7], [11.59, 6.87, 7.51], [6.1, 10.91, 0.79], [8.56, 4.86, 9.58]], "Ge": [[2.64, 8.6, 0.2], [4.76, 13.81, 7.38], [14.05, 10.11, 0.94], [14.11, 11.08, 12.86], [14.3, 13.83, 8.58], [6.7, 1.98, 8.32], [10.74, 12.18, 14.85], [8.25, 5.35, 3.19], [12.18, 10.88, 8.32], [1.53, 14.87, 5.43], [6.66, 7.1, 14.93], [13.63, 5.68, 15.03], [2.15, 4.69, 14.16], [0.07, 5.79, 7.28]], "Te": [[5.21, 10.08, 12.21], [3.23, 6.96, 13.01], [10.26, 12.0, 9.78], [14.87, 9.79, 6.73], [11.89, 7.21, 1.23], [13.04, 3.83, 11.45], [12.55, 8.46, 5.47], [7.76, 9.43, 14.49], [5.57, 7.99, 9.69], [11.83, 13.2, 5.48], [1.9, 4.02, 7.91], [4.13, 4.13, 0.91], [10.29, 3.73, 3.54], [9.88, 2.63, 9.18], [14.6, 1.12, 6.66], [0.35, 0.77, 9.94], [2.15, 4.07, 4.56], [6.12, 4.17, 4.16], [12.57, 0.69, 4.83], [3.85, 11.14, 14.48], [8.32, 5.12, 0.53], [10.44, 3.21, 12.29], [11.75, 10.16, 13.56], [9.28, 5.83, 11.9], [10.14, 11.21, 2.09], [0.02, 7.86, 8.9], [12.34, 14.2, 0.37], [9.88, 0.38, 1.37], [8.85, 12.85, 13.19], [9.36, 9.19, 10.51], [8.78, 7.84, 3.54], [4.49, 14.35, 11.66], [2.75, 10.21, 10.89], [14.62, 0.29, 12.52], [0.75, 6.61, 4.85], [14.43, 11.56, 10.32], [13.99, 11.63, 4.24], [8.47, 13.56, 5.28], [10.52, 10.26, 6.08], [3.54, 3.0, 11.72], [5.1, 9.75, 2.96], [11.83, 0.05, 11.93], [6.44, 13.45, 1.48], [15.08, 2.64, 3.57], [7.91, 0.13, 9.77], [12.89, 3.21, 0.25], [7.04, 1.91, 2.82], [5.89, 6.05, 12.65], [13.52, 6.31, 12.48], [4.54, 10.06, 8.1], [9.0, 6.29, 7.32], [8.62, 2.42, 6.64], [6.94, 1.66, 13.43], [2.75, 11.95, 2.9], [6.01, 4.28, 9.34], [0.69, 13.91, 3.02], [0.82, 6.17, 1.1], [2.94, 0.4, 1.91], [7.22, 10.24, 6.77], [14.88, 12.55, 14.87], [2.93, 8.38, 6.22], [2.26, 13.01, 7.19], [6.11, 12.99, 9.51], [12.86, 4.61, 7.25], [2.17, 12.96, 10.93], [3.65, 1.18, 4.52], [11.73, 14.55, 9.19], [0.32, 2.2, 0.83], [4.76, 6.9, 1.67], [12.02, 8.39, 9.67], [0.17, 8.9, 13.81], [1.05, 9.74, 2.74], [2.68, 0.87, 13.33], [5.13, 6.72, 5.97], [4.25, 1.25, 7.78], [1.46, 4.48, 10.67], [5.72, 13.07, 5.08], [12.19, 5.72, 3.54]]}}, "density": {"method": "The volume that VASP's r²SCAN+rVV10 gave after the learned potential's quench.", "known_error": "It was about 4% under the measured density in 32 chalcogenide glasses and films.", "g_per_cm3": 5.57}, "thermal_conductivity": {"method": "Calculated by the harmonic theory of Allen and Feldman, in r²SCAN+rVV10 without spin, by our plane-wave PAW DFT code. That relaxed the cell's atoms again at its volume, to 0.003 eV/Å, and found its force constants by perturbation theory, at 420 eV and Γ. They were interpolated to 4×4×4 wavevectors. The long-ranged forces of the Born charges are left out in this cell, where the filled and empty levels at that k-point, which may be a defect's, lie within 0.5 eV, and the levels there are smeared by 0.05 eV. A mode's diffusivity sums its couplings to the others by the heat flux, and we gave that sum's delta function a Gaussian's standard deviation of 0.28 meV, which is four spacings of the lower half of the modes. The modes have Bose–Einstein statistics, and the structure is frozen at every temperature. Anharmonicity, the long free paths of sound waves, any electrons' heat and a film's interfaces are left out.", "known_error": "It usually reads low, and it failed its check on changes. For about 35 chalcogenide glasses and films at room temperature, it gave a median of about 0.75 of the measured value, and 0.6 to 1.15 for eight in ten. Most bulk selenides read about 0.7, as did Ge₂Sb₂Te₅, the best-measured film, while one laboratory's films and two Te-rich glasses mostly read high. It followed the changes among bulk Ge–Ga–Se glasses, but among like tellurides it did worse than assuming none. Other temperatures are unchecked, and many such glasses soften or crystallise below 600 K.", "at_300_k_w_per_m_k": 0.125, "along_x_y_and_z_at_300_k_w_per_m_k": [0.126, 0.131, 0.117], "by_temperature_w_per_m_k": {"100 K": 0.118, "150 K": 0.122, "200 K": 0.124, "250 K": 0.124, "300 K": 0.125, "400 K": 0.125, "500 K": 0.125, "600 K": 0.126}}, "run_times": ["r²SCAN+rVV10 relaxation, perturbation theory and Allen–Feldman sums in our DFT code (100 atoms): 4,339 s on 16 vCPUs (AMD EPYC)."]}